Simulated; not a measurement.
{"formula": "Zr2Ni2Ge", "space_group": "P4/mbm", "property": "relaxed structure and formation energy", "method": {"name": "r²SCAN", "program": "dft", "known_error": "On alloys and other crystals with few anions or none in our tests, it missed measured formation enthalpies by 0.05 eV per atom and volumes by 1.5% on average. Its competing phases and elements may have used any of our builds. Put on one zero, their energies agreed within 0.13 meV per atom in nine of ten, but about one magnetic run in fifty ended in another state."}, "notes": ["A learned potential took the relaxation's first steps, and DFT finished it. No distortion of lower symmetry was looked for, except any that an order of spins or orbitals brings, so the crystal may be unstable against one.", "The hull is built from a list of measured and predicted phases of these elements, in the same method. Most of those were relaxed by a learned potential and then loosely by DFT, which in a few left the potential's cell as it was.", "In our tests the cohesive energies of 22 transition metals missed by 0.4 eV per atom on average, and a compound carries its elements' errors in proportion.", "The states at the Fermi level are averaged over about 0.1 eV.", "The formation energy is relative to ω-Zr (lower in r²SCAN than its usual form), ferromagnetic fcc Ni and diamond Ge."], "structure": {"cell": {"a": 6.845, "c": 3.403}, "sites": [["Zr", "4g", 0.1751, 0.6751, 0], ["Ni", "4h", 0.3741, 0.8741, 0.5], ["Ge", "2b", 0, 0, 0.5]], "relaxed_in": "r²SCAN", "before_relaxation": {"source": "a calculated one from the Alexandria database", "space_group": "P4/mbm", "cell": {"a": 6.879, "c": 3.453}, "sites": [["Zr", "4g", 0.1752, 0.6752, 0], ["Ni", "4h", 0.3742, 0.8742, 0.5], ["Ge", "2b", 0, 0, 0.5]]}}, "values": {"formation_energy_eV_per_atom": -0.568, "energy_above_hull_meV_per_atom": 127, "cohesive_energy_eV_per_atom": 5.48, "band_gap_eV": 0.0, "states_at_fermi_level_per_eV_per_atom": 0.45, "unenhanced_sommerfeld_coefficient_mJ_per_K2_per_mol_of_atoms": 1.07, "density_g_per_cm3": 7.76, "volume_Å3_per_atom": 15.94, "magnetic_order": "none", "dimensions_of_bonding": 3, "is_polar": false, "nearest_neighbours_Å": {"Ni–Ni": 2.44, "Zr–Ni": 2.57, "Ni–Ge": 2.7}, "neighbours": {"Zr": "6 Ni (2 at 2.57 and 4 at 2.69 Å), 4 Ge at 3.05 Å and 3 Zr (1 at 3.39 and 2 at 3.40 Å)", "Ni": "1 Ni at 2.44 Å, 6 Zr (2 at 2.57 and 4 at 2.69 Å) and 2 Ge at 2.70 Å", "Ge": "4 Ni at 2.70 Å and 8 Zr at 3.05 Å"}, "shortest_distances_of_other_pairs_Å": {"Ge–Ge": 3.4}, "lowest_mixture_of_other_formulas": [{"formula": "ZrNiGe", "space_group": "F-43m", "share_of_atoms": 0.6, "formation_energy_eV_per_atom": -0.855, "structure_is_by_analogy": true}, {"formula": "ZrNi", "space_group": "Cmcm", "share_of_atoms": 0.4, "formation_energy_eV_per_atom": -0.456, "structure_is_from": "the Materials Project"}], "energy_above_that_mixture_meV_per_atom": 127}, "notes_on_the_results": {"notes": ["Another structure of this formula, one built by analogy in space group P4_2/mnm, lies 7 meV per atom below the crystal. That structure has a formation energy of −0.575 eV per atom and 15.9 Å³ per atom, and is listed with 20 atoms in its primitive cell. On its own mesh of k-points, that structure's gap is zero in r²SCAN.", "The relaxed crystal is itself among the listed phases, one built by analogy.", "No lower state came from starting with parallel or opposed spins."]}, "run_times": {"relaxation_and_ground_state": ["The learned potential PET-OMat, first guess at the structure, which DFT may not use (10 atoms): 7 s on 4 vCPUs (AMD EPYC).", "r²SCAN single point, 10 runs: from 10 s (10 atoms, 192 k-points, light settings) to 64 s (20 atoms, 96 k-points, spin-polarised, light settings) on 4 vCPUs (Intel Xeon), summing to 4.9 min.", "r²SCAN single point (20 atoms, 96 k-points, spin-polarised, light settings): 19 s on 16 vCPUs (Intel Xeon).", "r²SCAN relaxation (10 atoms, 224 k-points, 4 steps): 20 s on 4 vCPUs (Intel Xeon).", "r²SCAN relaxation (10 atoms, 500 k-points, 4 steps): 11 s on 16 vCPUs (Intel Xeon).", "r²SCAN single point with band energies (10 atoms, 256 k-points, bands at 158 k-points): 9 s on 16 vCPUs (Intel Xeon).", "Together these used 32 vCPU-minutes."]}}